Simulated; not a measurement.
{"formula": "BaF2", "space_group": "P-62m", "property": "refractive index and optical absorption", "method": {"name": "r²SCAN by independent particles, moved to HSE06's gap, without excitons, local fields, phonons or spin–orbit coupling", "program": "dft", "known_error": "In our tests on 54 crystals with direct gaps over 1.2 eV, it missed the refractive index measured below the gap by 3% on average, while Abbe numbers were about a quarter too high, and absorption near the edge was often only half the measured."}, "notes": ["The onsets rest on HSE06's gap, which is too narrow in such halides, and leave out excitons, which lower a real edge and so take back part of that error. In our tests on five, that gap lay from 1.5 eV under the measured edge of absorption to 0.3 above it.", "The remaining notes are on the crystal's structure and ground state.", "The gap of a halide in r²SCAN is typically 25 to 35% too narrow, by our tests."], "values": {"refractive_index_at_long_wavelengths": 1.56, "electronic_permittivity": 2.43, "refractive_index_at_589_nm": 1.57, "refractive_index_at_589_nm_by_polarisation": {"across c": 1.57, "along c": 1.56}, "birefringence_at_long_wavelengths": 0.009, "birefringence_at_589_nm": 0.009, "abbe_number": 90, "onset_of_direct_absorption_at_1_per_μm_eV": 8.58, "onset_above_band_gap_eV": 0.17, "onset_of_direct_absorption_at_10_per_μm_eV": 9.84, "direct_absorption_at_589_nm_per_μm": 0, "efficiency_of_an_ideal_solar_cell_0.5_μm_thick_by_direct_absorption_percent": 0.0}, "measured": ["Measured on BaF2 (Fm-3m): electronic permittivity 2.16.", "Measured on BaF2 (fluorite, Fm-3m): electronic permittivity 2.17 (298 K).", "Measured on BaF2 (Fm-3m): refractive index 1.458 (at 4000 nm).", "Measured on BaF2 (phase not stated): refractive index 1.475 (wavelength not clearly stated).", "Measured on BaF2 (Fm-3m): refractive index 1.5 (at 2500 nm).", "Measured on BaF2 (Fm-3m): refractive index 1.45.", "Measured on BaF2 (Fm-3m): refractive index 1.4 (infrared).", "Measured on BaF2 (Fm-3m): refractive index 1.45 (infrared window).", "Measured on BaF2 (Fm-3m): refractive index 1.47 (transparent region)."], "structure": {"cell": {"a": 6.813, "c": 3.976}, "sites": [["Ba", "1a", 0, 0, 0], ["Ba", "2d", "1/3", "2/3", 0.5], ["F", "3f", 0.4145, 0, 0], ["F", "3g", 0.7434, 0, 0.5]], "relaxed_in": "r²SCAN", "starting_structure": "a calculated one from the Open Quantum Materials Database"}, "ground_state": {"method": "r²SCAN", "program": "dft", "energy_above_hull_meV_per_atom": 24, "magnetic_order": "none"}, "notes_on_the_results": {"notes": ["Every transition is moved up by 1.33 eV, which makes the least direct gap 8.41 eV, as in HSE06. That is also its band gap.", "The transition across r²SCAN's least direct gap, at Γ, is weak: its Kane energy 2|p|²/m is 0.83 eV, as a mean over polarisations (1.2 across c and 0.00 along c). That is summed over the 2 transitions within about 0.03 eV of the lowest. The first transition at that point whose mean Kane energy is 1 eV or more lies 1.24 eV higher.", "Some polarisation reaches 1 per μm at 8.53 eV, and at 8.91 eV all of them do, a spread of 0.38 eV. By axis, it is first reached at 8.53 eV across c and 8.91 eV along c.", "Up to 15 eV, the mean ε₂, smoothed by 0.1 eV, has peaks of 4.2 at 11.2 eV and 3.3 at 13.0 eV.", "The remaining notes are on the crystal's structure and ground state.", "The crystal lies 24 meV per atom above another structure of this formula, a measured one (COD 9009004) in space group Fm-3m."]}, "run_times": {"this_property": ["HSE06 single point with band energies (9 atoms, 45 k-points, bands at 5 k-points): 12 s on 16 vCPUs (AMD EPYC).", "r²SCAN single point with independent-particle optics (9 atoms, 112 k-points, 89 bands, k·p interpolation between the k-points): 31 s on 4 vCPUs (AMD EPYC).", "r²SCAN single point with independent-particle optics (9 atoms, 112 k-points, 1 k-point for the optics, 39 empty bands): 10 s on 4 vCPUs (AMD EPYC).", "Together these used 5.9 vCPU-minutes."]}}